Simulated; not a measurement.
{"formula": "SrSi2", "space_group": "I4_1/amd", "property": "surface energy and work function", "of": {"face": "(1 0 1)", "termination": "Sr, with Si at 0.70 Å beneath it as cut"}, "method": {"name": "r²SCAN on a slab", "program": "dft", "known_error": "In our r²SCAN tests, work functions were 0.2 eV too low on average and up to 0.7 (37 faces of 16 crystals), and five elements' mean surface energies within 21% of measurement; compounds' are untested."}, "notes": ["The surface stress is rough: in our test on one face of a metal, it went from 0.8 to 1.9 N/m with the mesh and the thickness.", "The cut breaks 31.0 Sr–Si (3.20 to 3.35 Å) and 3.1 Si–Si (2.50 Å) bonds per nm², for the two new faces together.", "The slab is bare and stoichiometric. A learned potential (PET-OMat) chose its cut and starting positions, from which r²SCAN relaxed it. A reconstruction may have been missed, and no other thickness was tried.", "The remaining notes are on the crystal's structure and ground state.", "The measured crystal that matches it was made under high pressure, and may be only metastable at normal pressure.", "A real form can lie above another if it is made at high pressure or temperature. DFT can also misrank two forms, as r²SCAN puts rutile above anatase, and hcp Co above bcc."], "caution": "The crystal's structure or ground state is in some doubt; see the notes after the results.", "values": {"surface_energy_J_per_m2": 0.77, "work_function_eV": 2.28, "tensile_surface_stress_averaged_over_directions_N_per_m": 0.6, "outer_atoms_move_out_from_slab_middle_A": {"Sr": -0.17}}, "structure": {"origin_choice": 2, "cell": {"a": 4.446, "c": 13.826}, "sites": [["Sr", "4a", 0, 0.75, 0.125], ["Si", "8e", 0, 0.25, 0.291]], "relaxed_in": "r²SCAN", "starting_structure": "a measured one from the Crystallography Open Database", "slab": {"atoms": 24, "thickness_A": 16.9, "surface_cell": {"a": 4.45, "b": 7.59, "gamma": 107.0}}}, "ground_state": {"method": "r²SCAN", "program": "dft", "energy_above_hull_meV_per_atom": 11, "magnetic_order": "none"}, "notes_on_the_results": {"notes": ["The remaining notes are on the crystal's structure and ground state.", "The crystal lies 11 meV per atom above another structure of this formula, a measured one (COD 1542132) in space group P4_132."]}, "run_times": {"this_property": ["The learned potential PET-OMat, first guess at the structure, which DFT may not use (6 atoms): 8 s on 4 vCPUs (AMD EPYC).", "The learned potential PET-OMat, screening and relaxations of candidate slabs, 3 runs (at most 112 atoms): from 28 s (1 face) to 2.5 min (12 faces) on 16 vCPUs (AMD EPYC), summing to 3.6 min.", "r²SCAN relaxation in a fixed cell, 3 runs (cell with vacuum): from 12 s (12 atoms, 81 k-points, 5 steps) to 29 s (30 atoms, 30 k-points, 6 steps) on 16 vCPUs (AMD EPYC), summing to 67 s.", "r²SCAN single point, 3 runs (cell with vacuum): from 21 s (12 atoms, 169 k-points) to 40 s (24 atoms, 104 k-points) on 16 vCPUs (AMD EPYC), summing to 95 s.", "r²SCAN single point, 3 runs (6 atoms): from 38 s (1,690 k-points) to 66 s (1,664 k-points) on 4 vCPUs (AMD EPYC), summing to 2.8 min.", "Together these used 1.9 vCPU-hours.", "These runs were for 3 cuts of its faces together."]}}